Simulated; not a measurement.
{"formula": "MgBe2S3", "space_group": "Cc", "property": "point defect", "of": {"defect": "interstitial H"}, "method": {"name": "r²SCAN supercell at one k-point, searched from several starting structures in PBEsol, corrected for its size, and set against HSE06's band edges", "program": "VASP 6.6.1, with our DFT code for the band edges and the permittivity, and pydefect 0.10.1 for the correction", "known_error": "Hydrogen's levels were 0.07 eV from measured ones on average in eight semiconductors, though in wide gaps it came out deep where a shallow state is also seen; formation energies were 0.5 eV off for Schottky and Frenkel pairs, nearly all in halides, and a like calculation of neutral oxygen vacancies was 0.8 eV off."}, "notes": ["Charges from +1 to −1 were calculated, in a supercell of 48 atoms whose images lie 9.5 Å apart. There, at one mean-value k-point, away from Γ, VASP relaxed eleven defect structures with PBEsol, and then, with r²SCAN, the best at each charge that the defect held. A relaxation stops, often at its first step in the second functional, once it is predicted to gain under 4 meV more in the first or 8 meV in the second, and that gain is counted. One that runs out of steps may have up to 50 meV left. The size correction (after Kumagai and Oba) uses a static permittivity of 7.2 to 7.5 by axis.", "Only its likeliest places were calculated, so a lower one may have been missed. Only the nearest neighbours are listed, so longer bonds may be left out. HSE06 often makes so wide a gap too narrow, by a few tenths of an eV or, in the widest, by over 2 eV, so levels may lie further from one edge or both than is given, and one just inside the true gap may be missed. The edges' error also passes into the formation energies of charged states, and of those with a shallow or localised carrier.", "The remaining notes are on the crystal's structure and ground state.", "The gap in r²SCAN is typically 20 to 30% too narrow, by our tests."], "values": {"host_band_gap_eV": 4.12, "stable_charges": [1, -1], "transition_levels": [{"charges": "+1/-1", "above_valence_band_eV": 2.28, "below_conduction_band_eV": 1.84}], "formation_energy_with_fermi_level_at_valence_band_top_eV": {"+1": -0.08, "0": 3.01, "-1": 4.47}, "formation_energy_with_fermi_level_in_mid_gap_eV": 1.98, "growth_for_these_energies": {"favours_the_defect": "most", "chemical_potentials_from_elements_at_0_K_eV": {"H": -0.71}, "in_equilibrium_with": ["H₂ gas at 1000 K and 1 bar"]}}, "structure": {"cell": {"a": 6.264, "b": 10.977, "c": 6.203, "beta": 108.31}, "sites": [["Mg", "4a", 0, 0.0883, 0], ["Be", "4a", 0.0028, 0.4168, 0.994], ["Be", "4a", 0.4956, 0.243, 0.9931], ["S", "4a", 0.3538, 0.3978, 0.0944], ["S", "4a", 0.3583, 0.2302, 0.627], ["S", "4a", 0.4072, 0.0803, 0.1303]], "relaxed_in": "r²SCAN", "starting_structure": "a calculated one from the Alexandria database"}, "ground_state": {"method": "r²SCAN", "program": "our DFT code", "energy_above_hull_meV_per_atom": 66, "magnetic_order": "none"}, "notes_on_the_results": {"notes": ["Aligned by the mean electrostatic potential, HSE06's valence-band top lies 0.44 eV below r²SCAN's, and its conduction-band bottom 0.06 eV above r²SCAN's, whose gap is 3.61 eV with the supercell's settings. Unless it is said below, a deep level stays put while those edges move, so its depth changes by that edge's shift.", "The level (+1/−1) takes more than one electron at once (negative U), and there the charge 0 lies 0.82 eV higher.", "At a charge of +1, it has 1 S at 1.35 Å. At a charge of −1, it has 1 Be at 1.44 Å and 2 Mg at 1.90 to 1.98 Å, and one Be atom has moved 0.8 Å towards it.", "H₂ is taken as no richer than at 1000 K and 1 bar, and all else is at 0 K. Steam and hydrogen's other gaseous compounds are counted only as solids at 0 K, so in a crystal that hydrogen reduces easily the true formation energy is higher. With the Fermi level less than 0.08 eV above the valence-band top its energy is below zero, so it would form until it had pushed the Fermi level back."]}, "run_times": {"this_property": ["Our DFT code, r²SCAN single point (12 atoms, 60 k-points): 6 s on 4 vCPUs (AMD EPYC).", "Our DFT code, HSE06 single point with band energies (12 atoms, 3×3×3 k-mesh, bands at 2 k-points): 29 s on 16 vCPUs (AMD EPYC).", "Our DFT code, r²SCAN single point with band energies (12 atoms, 108 k-points, bands at 4 k-points): 7 s on 16 vCPUs (Intel Xeon).", "Our DFT code, r²SCAN DFPT Γ-point phonons, permittivity and Born charges with their ground state (12 atoms, 60 k-points, further k-points of its own for the field's response): 31 s on 16 vCPUs (Intel Xeon).", "pydefect, finite-size charge corrections, 11 runs: 2 s each on 4 vCPUs (Intel Xeon), summing to 22 s.", "Its runs, timed or not, include those on the perfect crystal, and any on an element, but not those behind its hull of competing phases."]}}